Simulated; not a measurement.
{"formula": "Rb3Ag2RhCl9", "space_group": "P-3m1", "property": "relaxed structure and formation energy", "method": {"name": "r²SCAN+rVV10", "program": "dft", "known_error": "On compounds with a large volume per atom in our tests, it missed measured formation enthalpies by 0.06 eV per atom and volumes by 1.7% on average. Its competing phases and elements may have used any of our builds. Put on one zero, their energies agreed within 0.13 meV per atom in nine of ten, but about one magnetic run in fifty ended in another state."}, "notes": ["A learned potential took the relaxation's first steps, and DFT finished it. No distortion of lower symmetry was looked for, except any that an order of spins or orbitals brings, so the crystal may be unstable against one.", "The hull is built from a list of measured and predicted phases of these elements, in the same method. Most of those were relaxed by a learned potential and then loosely by DFT, which in a few left the potential's cell as it was.", "In our tests the cohesive energies of 22 transition metals missed by 0.4 eV per atom on average, and a compound carries its elements' errors in proportion.", "The states at the Fermi level are averaged over about 0.1 eV.", "A label such as Rb1 counts that element's sites, in the structure's order.", "The formation energy is relative to bcc Rb, fcc Ag, fcc Rh and Cl₂ molecules.", "Our list of phases has no other structure of this formula, so none was compared.", "Without a U, r²SCAN+rVV10 can turn an insulating oxide or halide with moments into a metal.", "r²SCAN+rVV10 can give a metal moments that are too large, or that the real one lacks, and can choose the wrong order."], "structure": {"cell": {"a": 7.085, "c": 8.687}, "sites": [["Rb", "1a", 0, 0, 0], ["Rb", "2d", "1/3", "2/3", 0.3297], ["Ag", "2d", "1/3", "2/3", 0.8298], ["Rh", "1b", 0, 0, 0.5], ["Cl", "3e", 0.5, 0, 0], ["Cl", "6i", 0.1576, 0.8424, 0.6565]], "relaxed_in": "r²SCAN+rVV10", "before_relaxation": {"source": "a calculated one from the Alexandria database", "space_group": "P-3m1", "cell": {"a": 7.253, "c": 8.866}, "sites": [["Rb", "1a", 0, 0, 0], ["Rb", "2d", "1/3", "2/3", 0.3249], ["Ag", "2d", "1/3", "2/3", 0.8315], ["Rh", "1b", 0, 0, 0.5], ["Cl", "3e", 0.5, 0, 0], ["Cl", "6i", 0.156, 0.844, 0.6546]]}}, "values": {"formation_energy_eV_per_atom": -1.42, "energy_above_hull_meV_per_atom": 19, "cohesive_energy_eV_per_atom": 3.18, "band_gap_eV": 0.0, "states_at_fermi_level_per_eV_per_atom": 0.19, "unenhanced_sommerfeld_coefficient_mJ_per_K2_per_mol_of_atoms": 0.44, "density_g_per_cm3": 3.93, "volume_Å3_per_atom": 25.18, "magnetic_order": "antiferromagnetic", "kind_of_order_is_decided_in_this_method": true, "net_moment_μB_per_formula_unit": 0.0, "dimensions_of_bonding": 3, "is_polar": false, "nearest_neighbours_Å": {"Rh–Cl": 2.36, "Ag–Cl": 2.52, "Rb–Cl": 3.52}, "neighbours": {"Rb1": "12 Cl (6 at 3.54 and 6 at 3.56 Å) [RbCl₁₂ cuboctahedron]", "Rb2": "12 Cl (3 at 3.52, 6 at 3.55 and 3 at 3.56 Å) [RbCl₁₂ cuboctahedron]", "Ag": "6 Cl (3 at 2.52 and 3 at 2.63 Å) [AgCl₆ octahedron]", "Rh": "6 Cl at 2.36 Å [RhCl₆ octahedron]", "Cl1": "2 Ag at 2.52 Å (180° apart) and 4 Rb (2 at 3.52 and 2 at 3.54 Å)", "Cl2": "1 Rh at 2.36 Å, 1 Ag at 2.63 Å (Rh–Cl–Ag 180°) and 4 Rb (2 at 3.55 and 2 at 3.56 Å)"}, "lowest_mixture_of_other_formulas": [{"formula": "Rb2AgRhCl6", "space_group": "Fm-3m", "share_of_atoms": 0.667, "formation_energy_eV_per_atom": -1.476, "structure_is_from": "our own calculations"}, {"formula": "RbAgCl3", "space_group": "Pm-3m", "share_of_atoms": 0.333, "formation_energy_eV_per_atom": -1.366, "structure_is_from": "the Materials Project"}], "energy_above_that_mixture_meV_per_atom": 19}, "notes_on_the_results": {"notes": ["Through its 6 Cl, Ag shares corners with 3 Ag (Ag–Cl–Ag 180°) and 3 Rh. Through its 6 Cl, Rh shares corners with 6 Ag. That count leaves out Rb.", "Its Fermi level lies about 0.2 eV below a gap of about 1.1 eV, with 2 holes between them for every 30 atoms."]}, "run_times": {"relaxation_and_ground_state": ["The learned potential PET-MAD, first guess at the structure, which DFT may not use (15 atoms): 9 s on 4 vCPUs (AMD EPYC).", "r²SCAN+rVV10 single point, 5 runs (15 atoms): from 11 s (36 k-points, spin-polarised) to 24 s (4×4×4 k-mesh, spin-polarised, light settings) on 4 vCPUs, summing to 95 s.", "r²SCAN+rVV10 single point, 8 runs (spin-polarised): from 13 s (30 atoms, 32 k-points, light settings) to 72 s (30 atoms, 144 k-points) on 16 vCPUs, summing to 3.4 min.", "r²SCAN+rVV10 relaxation (15 atoms, 135 k-points, spin-polarised, 6 steps): 23 s on 16 vCPUs (Intel Xeon).", "r²SCAN+rVV10 single point with band energies (30 atoms, 144 k-points, bands at 57 k-points, spin-polarised): 90 s on 16 vCPUs (Intel Xeon).", "Together these used 92 vCPU-minutes."]}}